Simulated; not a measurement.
{"formula": "BaSrCu3AmO7", "space_group": "Pmm2", "property": "relaxed structure and formation energy", "method": {"name": "r²SCAN+U (U = 3 eV on Cu)", "program": "dft", "known_error": "On oxides, oxysalts and halides of mono- and divalent Cu in our tests, each left out of the fit of its elements' energies, it missed measured formation enthalpies by 0.02 eV per atom on average."}, "notes": ["DFT took every step of the relaxation. No distortion of lower symmetry was looked for, except any that an order of spins or orbitals brings, so the crystal may be unstable against one.", "The values with spin–orbit coupling rest on a further run, with no atom moved and the spins started along c. All the others leave it out. With Pa to Cm we haven't tested the coupling's effect on the formation energy against measurement, and it can differ much between functionals and between programs.", "The hull is built from a list of measured and predicted phases of these elements, in the same method. Most of those were relaxed by a learned potential and then loosely by DFT, which in a few left the potential's cell as it was.", "The energies of the metals with a U, and of O₂, F₂ and Cl₂, each have a shift that is fitted to measured formation enthalpies.", "The density takes Am's mass number as 243.", "The states at the Fermi level are averaged over about 0.1 eV.", "A label such as Cu1 counts that element's sites, in the structure's order.", "Our list of phases has no other structure of this formula, so none was compared.", "Nearly all the compounds of Am from which the hull is built are copies of like elements' compounds, so a missing competing phase is likelier than usual.", "A partly filled 5f shell has several states in r²SCAN, and a calculation can end in one that is up to 0.1 eV per atom above the lowest, with another gap and another ranking of the magnetic orders. In our tests against measurement, r²SCAN bound trivalent americium too weakly, by about 0.8 eV for each Am atom, and tetravalent by 0.4. So it can make americium divalent where it really isn't.", "The moments on americium are the spins alone, without the orbital moment. In trivalent americium, the usual kind, the orbital moment cancels the spin, so americium may really have no moment.", "Americium has no stable isotope, so this crystal is radioactive.", "r²SCAN puts the filled 5f levels of americium too high and the empty ones too low, which can close a gap.", "r²SCAN+U can choose the wrong magnetic order, or give one to a crystal that really has none."], "caution": "Some of these results are doubtful; see the notes after them.", "structure": {"cell": {"a": 3.771, "b": 3.918, "c": 11.576}, "sites": [["Ba", "1a", 0, 0, 0], ["Sr", "1a", 0, 0, 0.3502], ["Cu", "1d", 0.5, 0.5, 0.1785], ["Cu", "1d", 0.5, 0.5, 0.5206], ["Cu", "1d", 0.5, 0.5, 0.8242], ["Am", "1a", 0, 0, 0.6714], ["O", "1b", 0, 0.5, 0.549], ["O", "1b", 0, 0.5, 0.795], ["O", "1c", 0.5, 0, 0.1841], ["O", "1c", 0.5, 0, 0.5462], ["O", "1c", 0.5, 0, 0.7951], ["O", "1d", 0.5, 0.5, 0.0168], ["O", "1d", 0.5, 0.5, 0.3386]], "relaxed_in": "r²SCAN+U (U = 3 eV on Cu)", "before_relaxation": {"source": "a guess, made by putting other elements into another crystal's structure, with its cell estimated from like compounds, by learned potentials and a fit to DFT's volumes", "space_group": "Pmm2", "cell": {"a": 3.752, "b": 3.867, "c": 11.596}, "sites": [["Ba", "1a", 0, 0, 0], ["Sr", "1a", 0, 0, 0.3564], ["Cu", "1d", 0.5, 0.5, 0.1815], ["Cu", "1d", 0.5, 0.5, 0.5186], ["Cu", "1d", 0.5, 0.5, 0.828], ["Am", "1a", 0, 0, 0.6734], ["O", "1b", 0, 0.5, 0.5477], ["O", "1b", 0, 0.5, 0.7992], ["O", "1c", 0.5, 0, 0.1905], ["O", "1c", 0.5, 0, 0.5417], ["O", "1c", 0.5, 0, 0.8028], ["O", "1d", 0.5, 0.5, 0.022], ["O", "1d", 0.5, 0.5, 0.3397]]}}, "values": {"formation_energy_eV_per_atom": -2.014, "energy_above_hull_meV_per_atom": 68, "band_gap_eV": 0.0, "states_at_fermi_level_per_eV_per_atom": 0.38, "unenhanced_sommerfeld_coefficient_mJ_per_K2_per_mol_of_atoms": 0.89, "density_g_per_cm3": 7.48, "volume_Å3_per_atom": 13.15, "magnetic_order": "antiferromagnetic", "kind_of_order_is_decided_in_this_method": true, "net_moment_μB_per_formula_unit": 0.0, "formation_energy_with_spin_orbit_eV_per_atom": -2.038, "band_gap_with_spin_orbit_eV": 0.0, "states_at_fermi_level_with_spin_orbit_per_eV_per_atom": 0.36, "dimensions_of_bonding": 3, "is_polar": true, "nearest_neighbours_Å": {"Cu–O": 1.85, "Am–O": 2.37, "Sr–O": 2.69, "Ba–O": 2.73}, "neighbours": {"Ba": "10 O at 2.73 to 3.08 Å", "Sr": "10 O at 2.69 to 3.02 Å", "Cu1": "4 O (1 at 1.85, 1 at 1.87 and 2 at 1.96 Å) [CuO₄ square]", "Cu2": "5 O (2 at 1.91, 2 at 1.98 and 1 at 2.11 Å) [CuO₅ square pyramid]", "Cu3": "5 O (2 at 1.92, 2 at 1.99 and 1 at 2.23 Å) [CuO₅ square pyramid]", "Am": "8 O at 2.37 to 2.43 Å [AmO₈ cube]", "O1 and O4": "2 Cu at 1.91 to 1.98 Å (160 to 163° apart), 2 Am at 2.38 to 2.42 Å and 2 Sr at 2.95 to 3.02 Å", "O2 and O5": "2 Cu at 1.92 to 1.99 Å (160° apart), 2 Am at 2.37 to 2.43 Å and 2 Ba at 3.03 to 3.08 Å", "O3": "2 Cu at 1.96 Å (176° apart), 2 Sr at 2.69 Å and 2 Ba at 2.85 Å", "O6": "2 Cu at 1.87 and 2.23 Å (180° apart) and 4 Ba at 2.73 Å", "O7": "2 Cu at 1.85 and 2.11 Å (180° apart) and 4 Sr at 2.72 Å"}, "shortest_distances_of_other_pairs_Å": {"Cu–Am": 3.23, "Sr–Cu": 3.36, "Ba–Cu": 3.4, "Cu–Cu": 3.51, "Sr–Am": 3.72, "Ba–Ba": 3.77, "Sr–Sr": 3.77, "Am–Am": 3.77, "Ba–Am": 3.8}, "lowest_mixture_of_other_formulas": [{"formula": "BaAmO3", "space_group": "R-3c", "share_of_atoms": 0.385, "formation_energy_eV_per_atom": -3.169, "structure_is_by_analogy": true}, {"formula": "CuO", "space_group": "C2/c", "share_of_atoms": 0.308, "formation_energy_eV_per_atom": -0.813, "structure_is_from": "the Materials Project"}, {"formula": "SrCuO2", "space_group": "Cmcm", "share_of_atoms": 0.308, "formation_energy_eV_per_atom": -1.993, "structure_is_from": "the Materials Project"}], "energy_above_that_mixture_meV_per_atom": 68}, "notes_on_the_results": {"notes": ["One compound that might be among its lowest competing phases, Ba₈Sr₂Cu₁₅Am₅O₃₅ (structure by analogy, space group Pmm2, with 65 atoms in its primitive cell), went uncalculated, so the energy above the hull may be too low.", "Through its 10 O, Ba shares faces with 4 Ba, 4 Cu and 1 Am, edges with 1 Sr and 4 Cu, and corners with 4 Ba, 2 Sr and 4 Am. Through its 10 O, Sr shares faces with 4 Sr, 4 Cu and 1 Am, edges with 1 Ba and 4 Cu, and corners with 2 Ba, 4 Sr and 4 Am. Through its 4 O, Cu1 shares edges with 4 Ba and 4 Sr, and corners with 4 Cu (Cu–O–Cu 176 to 180°). Through its 5 O, Cu2 shares faces with 4 Sr, edges with 4 Am, and corners with 5 Cu (Cu–O–Cu 160 to 180°). Through its 5 O, Cu3 shares faces with 4 Ba, edges with 4 Am, and corners with 5 Cu (Cu–O–Cu 160 to 180°). Through its 8 O, Am shares faces with 1 Ba and 1 Sr, edges with 8 Cu and 4 Am, and corners with 4 Ba and 4 Sr.", "The formation energy is relative to bcc Ba, fcc Sr (ferromagnetic in r²SCAN, unlike the real metal; the moments lower that metal by about 8 meV per Sr atom), Cu's fitted energy, distorted double hcp Am (antiferromagnetic in r²SCAN, unlike the real metal) and O₂'s fitted energy.", "The relaxed crystal is itself among the listed phases, one built by analogy with a form of BaSrSmCu₃O₇.", "Occupations of the d shells' natural orbitals, out of 1 for each spin, with U = 3 eV on Cu: Cu1, majority 1.00 × 3, 0.97, 0.73 and minority 1.00 × 3, 0.97, 0.72; Cu2, majority 1.00 × 2, 0.99, 0.98, 0.97 and minority 1.00 × 3, 0.96, 0.42; Cu3, majority 1.00 × 2, 0.99, 0.98, 0.97 and minority 1.00 × 3, 0.97, 0.42.", "The electrons with a U may settle in several states, and this is the lowest that a search found in this cell.", "The crystal comes out as a metal with its U, which suits insulators: a U favours moments, and an order of charges or orbitals that would open a gap can be missed."]}, "run_times": {"relaxation_and_ground_state": ["r²SCAN+U single point, 9 runs (spin-polarised): from 50 s (26 atoms, 24 k-points, light settings) to 5.6 min (13 atoms, 50 k-points) on 4 vCPUs (Intel Xeon), summing to 21 min.", "r²SCAN+U single point, 10 runs (spin-polarised): from 31 s (26 atoms, 72 k-points, light settings) to 3.2 min (26 atoms, 243 k-points) on 16 vCPUs, summing to 15 min.", "r²SCAN+U search for the lowest filling of the orbitals, 2 runs (spin-polarised, light settings): 71 s (26 atoms, 9 k-points) and 3.6 min (13 atoms, 18 k-points) on 4 vCPUs (Intel Xeon).", "r²SCAN+U relaxation, 2 runs (spin-polarised): 7.5 min (13 atoms, 240 k-points, 11 steps) and 12 min (26 atoms, 135 k-points, 7 steps) on 16 vCPUs (Intel Xeon).", "r²SCAN+U single point with band energies (26 atoms, 243 k-points, bands at 184 k-points, spin-polarised): 7.3 min on 16 vCPUs (Intel Xeon).", "r²SCAN+U single point with density of states (26 atoms, 64 k-points, 512-point k-mesh for the density of states, spin-polarised): 7.7 min on 16 vCPUs (Intel Xeon).", "r²SCAN+U+SOC single point with density of states (26 atoms, 64 k-points, 512-point k-mesh for the density of states): 20 min on 32 vCPUs (Intel Xeon).", "Together these used 26 vCPU-hours."]}}